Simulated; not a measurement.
{"formula": "CsRb2Sn2F7", "space_group": "C2/m", "property": "Mössbauer parameters", "of": {"nucleus": "119Sn"}, "method": {"name": "r²SCAN", "program": "dft", "known_error": "In our tests its isomer shifts missed 27 measured ones by 0.12 mm/s on average, and its splittings were typically a quarter off, and too large for tin(II)."}, "notes": ["The parameters are for atoms at rest. Velocities are for the γ ray of 23.87 keV. The splitting has the sign of eQVzz, for the excited level's tabulated quadrupole moment Q of −132 mb (Stone, IAEA, INDC(NDS)-0833, 2021).", "The isomer shift is against CaSnO₃ or SnO₂, from the density at the nucleus by a straight line that is fitted to the measured shifts of 27 sites. How well it ranks similar crystals hasn't been tested.", "Spin–orbit coupling is left out, which can move the gradients at and beside Sn. In our tests it moved some heavy elements' by next to nothing, and Bi's in Bi₂Se₃ by over half.", "The remaining notes are on the crystal's structure and ground state.", "The gap of a halide in r²SCAN is typically 25 to 35% too narrow, by our tests."], "structure": {"cell": {"a": 6.766, "b": 7.392, "c": 11.339, "beta": 104.57}, "sites": [["Cs", "2a", 0, 0, 0], ["Rb", "4i", 0.1364, 0, 0.3562], ["Sn", "4i", 0.4288, 0, 0.7906], ["F", "2b", 0, 0.5, 0], ["F", "4i", 0.2445, 0, 0.6003], ["F", "8j", 0.2177, 0.1911, 0.8096]], "relaxed_in": "r²SCAN", "starting_structure": "a calculated one from the Alexandria database"}, "values": {"sites": {"Sn": {"isomer_shift_mm_per_s": 3.19, "quadrupole_splitting_mm_per_s": 2.01, "Vzz_1e21_V_per_m2": -24.2, "asymmetry": 0.07, "Vzz_axis": "along a"}}}, "ground_state": {"method": "r²SCAN", "program": "dft", "energy_above_hull_meV_per_atom": 57, "magnetic_order": "none"}, "notes_on_the_results": {"notes": ["By Löwdin's projections, Sn's valence shell holds 1.64 s and 1.23 p electrons, of which the p orbital along the axis of Vzz holds 0.57 electrons, and the two across it 0.33 each on average. These counts move charge from anions to cations, so they compare only between sites with like neighbours, and to about 0.03 electron. In our tests such counts followed large changes of a gradient, but not always those of about 10%. In a few test crystals an s electron was worth about +3.6 mm/s of shift, and a p electron −0.4."]}, "run_times": {"this_property": ["r²SCAN single point with electric field gradients (12 atoms, 144 k-points): 37 s on 4 vCPUs (Intel Xeon).", "r²SCAN single point (12 atoms, 144 k-points): 23 s on 4 vCPUs (Intel Xeon).", "Together these used 4.0 vCPU-minutes."]}}